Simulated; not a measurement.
{"property": "core-level binding energies and their shifts (XPS)", "surface": "α-cristobalite SiO₂(101) with 4.9 single silanols per nm²", "species": "What this step leaves on the surface.", "step": "Co-reactant's ligand exchange, on α-cristobalite SiO₂(101) with 4.9 single silanols per nm²: first WCl₅ binds at O–H and loses Cl as HCl; and in this step H₂O replaces the grafted group's Cl with OH, releasing HCl", "equation": "O–WCl₄* + H₂O → O–WCl₃(OH)* + HCl", "notation": "A star marks what is bound to the surface. The atoms before a grafted atom count the surface's hydrogens that its ligands have taken, and it may be bonded to more.", "molecules": ["WCl₅, tungsten pentachloride", "H₂O, water", "HCl, hydrogen chloride"], "series": ["Core levels after a step on several surfaces: first WCl₅ binds at X–H and loses Cl as HCl; and in this step H₂O replaces the grafted group's Cl with OH, releasing HCl, changing the surface", "Core levels after a step on α-cristobalite SiO₂(101) with 4.9 single silanols per nm²: first MCl₅ binds at O–H and loses Cl as HCl; and in this step H₂O replaces the grafted group's Cl with OH, releasing HCl, changing the central atom M", "Core levels after a step on α-cristobalite SiO₂(101) with 4.9 single silanols per nm²: first a precursor of W binds at O–H and loses Cl as HCl; and in this step H₂O replaces the grafted group's Cl with OH, releasing HCl, changing the rest of the precursor", "Core levels after a step on α-cristobalite SiO₂(101) with 4.9 single silanols per nm²: first WCl₅ binds at O–H and loses Cl as HCl; and in this step HY replaces the grafted group's Cl with Y, releasing HCl, changing the molecule HY", "Core levels after a step on α-cristobalite SiO₂(101) with 4.9 single silanols per nm²: H₂O replaces one Cl of grafted WCl₅ after another, changing the number of ligands already replaced"], "slab": "The slab was cut from the bulk crystal, with two sheets of tetrahedra. Its lowest layers are held at the bulk's places, and their cut bonds are capped with H. Its top was annealed with the learned potential PET-MAD-S 1.6, and r²SCAN+rVV10 then chose among several forms. Here its cell has 65 O, 32 Si, 16 H, W and 3 Cl in all, on 1.63 nm², which makes 0.61 of the added species per nm².", "definition": "A binding energy is the energy that takes one electron out of that atom's core shell, with the other electrons relaxed and the nuclei held, as in the main line of an X-ray photoelectron spectrum (XPS). It counts from the clean face's vacuum level, with the substrate's own lines held where they are on the clean face, as spectra are aligned in practice. A measured spectrum counts from the sample's Fermi level, and so lies several eV lower, so it's the distances between the lines here, the substrate's included, that compare with one. A shift is this line less the other, so that a positive one is a higher binding energy. Its initial-state part is the change in the depth of the shell's Kohn–Sham level without a hole, and its final-state part is the rest, which is negative where the hole is better screened. Satellites, multiplets and vibrations are left out.", "method": "Plane-wave PAW DFT in VASP 6.6.1, in r²SCAN, HSE06 and PBEsol, all on that one structure, with a cutoff of 450 eV, real-space projectors, Gaussian smearing of 0.05 eV, the Γ point, and the Coulomb kernel cut off across the vacuum. The PAW files are O, Si_GW, H, W_sv_GW and Cl_GW. Each energy is the difference of two self-consistent total energies, with and without the hole (ΔSCF). The hole is spherical and has no spin, and the rest of the core is frozen. The runs are spin-polarised, with the total moment held at 1 μB. The electron leaves the slab. Our own classical correction turns the thin slab, with a hole in every cell, into a thick solid with one hole. It treats the hole as a charge in a layered dielectric (after Komsa and Pasquarello, Phys. Rev. Lett. 110, 095505, 2013), whose permittivity is the slab's own answer to a field in r²SCAN. With a hole the bands' fillings are held, with few or no empty bands, so VASP's warnings of too few bands and of their order are expected. The energy is minimised until a step gains under 3 meV, or for at most 21 steps (twice, if those still gain over 30), in PBEsol from the ground state's orbitals, and then in each other functional from the last one's. That aims at the state which grows out of the ground state, though where the hole pulls an empty level down, electrons can drift into it. Charges are Bader's, from critic2, and count the hole's own. They're only a rough guide to a shift, since a hole makes its atom's basin swell, and the border between two atoms of one element moves easily. So a species' gain of Bader electrons overstates what the hole draws from the slab, most of all where its atom is bonded to the surface. A bond here is a distance within about 0.4 Å of the sum of two covalent radii.", "scale": "The calculation gives only differences, so each functional is made to match one measured line of each element, which no shift depends on: W 4f7/2 at 31.4 eV from the Fermi level in tungsten (as given by the X-Ray Data Booklet), with HSE06 made to match r²SCAN on a smaller cell of it; Cl 2p3/2 at 207.39 eV in HCl gas (as given by Beach, 1985); O 1s at 539.9 eV in H2O gas (as given by Ozaki et al., 2016); Si 2p3/2 at 107.1 eV in SiH4 gas (our estimate from the 107.3 eV that Ozaki et al., 2016 give for Si 2p, which we take for the doublet's centre).", "known_errors": "Our lab check was on OH, water and small molecules on oxides, half of them on TiO₂. r²SCAN missed 14 measured shifts between two lines of one element in one sample by 0.30 eV on average, or 11% of their mean size (HSE06 by 0.31 eV and PBEsol by 0.29 eV), and by 1.1 at most, and had the right sign in 14 of the 14 of 0.2 eV or more. It missed 4 distances between lines of unlike elements by 0.34 eV on average, or 0.16% (HSE06 by 0.26 eV and PBEsol by 0.53 eV), and by 0.5 at most. That met our own marks. It had no case like this one, with such a species on this sort of substrate, so these values' errors may be larger. A transition metal's own line in a compound is less sure: r²SCAN missed 6 measured shifts of Ti, Cr, Fe and Co between gases by 0.45 eV on average, or 18% (HSE06 by 0.30 eV). The scale of W is set in a metallic crystal, and carries over to other materials less well. On such scales r²SCAN's binding energies of gases were off from measurements by -0.1 to +0.1 eV for Sn, -1.2 to -0.3 eV for Ti, -1.1 to -0.3 eV for Cr, +0.3 to +0.4 eV for Fe and +0.2 to +0.9 eV for Co (at most 0.3%), and no other element was tested. A distance between such a line and another element's has that error too, and shifts between like compounds should be surer. On the molecules by which we chose the PAW files, r²SCAN's shifts differed on average from those of all-electron PySCF, whose whole core relaxes, by 0.07 eV for W (1%; 4 molecules; 0.03 eV in the final-state part alone), 0.09 eV for Cl (3%; 7 molecules; 0.03 eV in the final-state part alone), 0.03 eV for O (2%; 8 molecules; 0.05 eV in the final-state part alone) and 0.18 eV for Si (7%; 6 molecules; 0.11 eV in the final-state part alone). In tests on a few insulators and semiconductors, a line moved by 0.03 eV on average and 0.16 at most with the holes twice as far apart, at the same coverage (21 holes, in PBEsol); by 0.03 eV on average and 0.10 at most with a thicker slab (9 holes, in PBEsol); by 0.01 eV on average and 0.08 at most with a finer k-mesh (15 holes, in PBEsol); by 0.03 eV on average and 0.13 at most with a cutoff of 600 eV and exact projectors (9 holes, in r²SCAN). Between our thin slabs of one compound, the distance of the substrate's own lines from each other varies by up to about 0.4 eV (0.7 in SrTiO₃). No shift of a surface species from a free molecule was checked against measurements, and such a one also has the error of the face's vacuum level. The lines are for this coverage, and include the field of the species in the other cells. In three PBEsol tests outside metals, a quarter of the coverage moved a line by 0.14 to 0.37 eV, or 14 to 27% of the species' change to the vacuum level. A line also depends on its structure: bonds 0.02 Å shorter moved one molecule's Hf 4f by 0.22 eV.", "substrate": {"about": "Its own lines are of a hole on one atom near the clean slab's middle, which is only 4 Å under its outermost atoms, moved by their initial-state shifts to the mean of that element's atoms there.", "binding_energy_eV": {"Si 2p3/2": {"r²SCAN": 108.64, "HSE06": 108.69, "PBEsol": 108.4}, "O 1s": {"r²SCAN": 537.97, "HSE06": 537.95, "PBEsol": 537.94}}, "electronic_permittivity_in_the_slab's_middle_in_r²SCAN": 2.2, "change_of_the_vacuum_level_from_the_clean_face's_in_r²SCAN_eV": 0.21}, "lines": [{"line": "W 4f7/2", "atom": "W1", "which_is": "W in Cl3HOW, bonded to O and 3 Cl, and to 2 O of the surface", "atoms_like_it_with_itself": 1, "bond_lengths_ang": {"O": [1.85], "Cl": [2.26, 2.33, 2.43], "surface O": [1.87, 2.3]}, "height_over_the_clean_face's_outermost_heavy_atom_ang": 1.2, "doubt": "The atom has a moment, so its measured line is split by the hole's spin, and this is only about the mean of those parts.", "binding_energy_eV": {"r²SCAN": 41.19, "HSE06": 41.5, "PBEsol": 40.68}, "shifts": [{"from": "free WF6's W bonded to 6 F", "eV": {"r²SCAN": -4.68, "HSE06": -4.94, "PBEsol": -4.5}, "initial-state_part_in_r²SCAN_eV": -2.95, "final-state_part_in_r²SCAN_eV": -1.73}], "in_r²SCAN": {"bader_charge_without_and_with_the_hole_e": [2.54, 2.35], "species'_gain_of_bader_electrons_with_the_hole": 0.36, "moment_without_and_with_the_hole_muB": [0.81, 0.69], "correction_for_the_hole's_images_already_included_eV": 2.18}}, {"line": "Cl 2p3/2", "atom": "Cl2", "which_is": "Cl in Cl3HOW, bonded to W", "atoms_like_it_with_itself": 1, "bond_lengths_ang": {"W": [2.43]}, "hydrogen_bonds": ["accepted from O, 2.12 Å from the H"], "height_over_the_clean_face's_outermost_heavy_atom_ang": 1.2, "binding_energy_eV": {"r²SCAN": 204.38, "HSE06": 204.41, "PBEsol": 204.4}, "shifts": [{"from": "free HCl's Cl bonded to H", "eV": {"r²SCAN": -3.01, "HSE06": -2.98, "PBEsol": -2.99}, "initial-state_part_in_r²SCAN_eV": -0.69, "final-state_part_in_r²SCAN_eV": -2.32}], "in_r²SCAN": {"bader_charge_without_and_with_the_hole_e": [-0.6, 0.06], "species'_gain_of_bader_electrons_with_the_hole": 0.15, "correction_for_the_hole's_images_already_included_eV": 2.17}}, {"line": "Cl 2p3/2", "atom": "Cl3", "which_is": "Cl in Cl3HOW, bonded to W", "atoms_like_it_with_itself": 2, "bond_lengths_ang": {"W": [2.26]}, "height_over_the_clean_face's_outermost_heavy_atom_ang": 2.6, "binding_energy_eV": {"r²SCAN": 204.82, "HSE06": 204.88, "PBEsol": 204.8}, "shifts": [{"from": "free HCl's Cl bonded to H", "eV": {"r²SCAN": -2.57, "HSE06": -2.51, "PBEsol": -2.59}, "initial-state_part_in_r²SCAN_eV": -0.22, "final-state_part_in_r²SCAN_eV": -2.35}], "in_r²SCAN": {"bader_charge_without_and_with_the_hole_e": [-0.47, 0.13], "species'_gain_of_bader_electrons_with_the_hole": 0.2, "correction_for_the_hole's_images_already_included_eV": 2.24}}, {"line": "O 1s", "atom": "O4", "which_is": "O in Cl3HOW, bonded to H and W", "atoms_like_it_with_itself": 1, "bond_lengths_ang": {"H": [0.96], "W": [1.85]}, "height_over_the_clean_face's_outermost_heavy_atom_ang": 2.5, "doubt": "Its energy was slow to settle, probably as electrons drifted into a level that the hole pulls down. So every functional's value may include some or all of that transfer, and a measured line may be split, or lie higher. ", "binding_energy_eV": {"r²SCAN": 538.03, "HSE06": 538.05, "PBEsol": 538.02}, "shifts": [{"from": "the substrate's own line", "eV": {"r²SCAN": 0.06, "HSE06": 0.1, "PBEsol": 0.08}, "initial-state_part_in_r²SCAN_eV": 0.79, "final-state_part_in_r²SCAN_eV": -0.73}, {"from": "free H2O's O bonded to 2 H", "eV": {"r²SCAN": -1.86, "HSE06": -1.85, "PBEsol": -1.88}, "initial-state_part_in_r²SCAN_eV": 1.38, "final-state_part_in_r²SCAN_eV": -3.24}], "in_r²SCAN": {"bader_charge_without_and_with_the_hole_e": [-1.11, -0.73], "species'_gain_of_bader_electrons_with_the_hole": 0.23, "correction_for_the_hole's_images_already_included_eV": 2.23}}, {"line": "O 1s", "atom": "O5", "which_is": "surface O bonded to H and Si, and to W of the species", "atoms_like_it_with_itself": 1, "bond_lengths_ang": {"H": [0.98], "Si": [1.68], "species W": [2.3]}, "hydrogen_bonds": ["donated to O, 1.99 Å from the H"], "height_over_the_clean_face's_outermost_heavy_atom_ang": -0.1, "binding_energy_eV": {"r²SCAN": 539.25, "HSE06": 539.28, "PBEsol": 539.14}, "shifts": [{"from": "the substrate's own line", "eV": {"r²SCAN": 1.28, "HSE06": 1.33, "PBEsol": 1.2}, "initial-state_part_in_r²SCAN_eV": 1.34, "final-state_part_in_r²SCAN_eV": -0.06}], "in_r²SCAN": {"bader_charge_without_and_with_the_hole_e": [-1.46, -0.91], "correction_for_the_hole's_images_already_included_eV": 2.06}}, {"line": "O 1s", "atom": "O6", "which_is": "surface O bonded to Si, and to W of the species", "atoms_like_it_with_itself": 1, "bond_lengths_ang": {"Si": [1.65], "species W": [1.87]}, "height_over_the_clean_face's_outermost_heavy_atom_ang": -0.3, "binding_energy_eV": {"r²SCAN": 537.65, "HSE06": 537.66, "PBEsol": 537.67}, "shifts": [{"from": "the substrate's own line", "eV": {"r²SCAN": -0.32, "HSE06": -0.29, "PBEsol": -0.27}, "initial-state_part_in_r²SCAN_eV": 0.74, "final-state_part_in_r²SCAN_eV": -1.06}], "in_r²SCAN": {"bader_charge_without_and_with_the_hole_e": [-1.32, -0.81], "correction_for_the_hole's_images_already_included_eV": 2.1}}], "agreement_of_the_functionals": {"shifts_whose_sign_they_agree_on": 6, "shifts_whose_sign_they_disagree_on": 0, "other_shifts_within_0.1_eV_of_zero_in_one_or_more": 1, "their_mean_span": "0.11 eV, or 6% of the shifts' mean size"}, "clean_face's_top_atoms'_binding_energies_in_r²SCAN_eV": ["O bonded to H and Si, 0.3 Å deep: 538.52", "O bonded to 2 Si, 1.3 Å deep: 538.13", "O bonded to 2 Si, 1.9 Å deep: 538.04", "O bonded to 2 Si, 2.9 Å deep: 537.98"], "structure": {"about": "In Å, with z along the outward normal. The atoms with lines are numbered, and the rest of the species and the slab's nearest atoms follow.", "cell_ang": [[12.857, 0.0, 0.0], [-2.052, 12.692, 0.0], [0.0, 0.0, 21.0]], "atoms": ["W1 0.00 0.00 0.00", "Cl2 -0.23 -2.42 0.00", "Cl3 -1.80 0.23 1.35", "O4 1.28 -0.37 1.28", "O5 1.83 -0.03 -1.38", "O6 -1.00 -0.05 -1.58", "Cl 0.52 2.27 0.10", "H 1.67 -1.21 1.55", "H 2.16 -0.95 -1.46", "Si -1.51 -0.66 -3.02", "Si 2.23 0.90 -2.73", "H 1.49 -3.03 -1.07", "H -1.30 3.16 -0.64", "O 2.48 -0.21 -3.87", "O -1.08 0.45 -4.12", "O -0.72 -2.04 -3.25", "O 0.94 1.80 -3.04", "O -3.08 -0.98 -3.13", "O 3.51 1.86 -2.55", "O 2.23 -2.93 -1.70", "O -1.97 3.59 -1.19", "Si -0.27 1.85 -4.12", "O 4.64 -1.38 -2.98", "Si 3.53 -1.41 -4.15"]}, "run_times": ["the ground state of a slab in VASP, in PBEsol and then r²SCAN and then HSE06, with its answer to a field (117 atoms): 1,842 s on 16 vCPUs (AMD EPYC).", "a core hole of a slab in VASP, in PBEsol and then r²SCAN and then HSE06, 6 runs (117 atoms): 1,254 to 2,664 s each on 16 vCPUs (AMD EPYC, Intel Xeon)."]}